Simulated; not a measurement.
{"formula": "BiIn2Se4", "space_group": "P4/nnc", "property": "point defect", "of": {"defect": "Cl on Se's site"}, "method": {"name": "DD-RSH-CAM supercell at one k-point, with the atoms held where r²SCAN+rVV10 left them after a search in PBEsol, and corrected for its size", "program": "VASP 6.6.1, with our DFT code for the band gap and the permittivities, and pydefect 0.10.1 for the correction", "known_error": "Seventeen donors' levels were 0.19 eV from measured ones on average, but the six deeper than 0.1 eV were 0.4 off and the worst 1.7."}, "notes": ["Charges from +1 to −1 were calculated, in a supercell of 56 atoms whose images lie 11.1 Å apart. There, at one mean-value k-point, away from Γ, VASP relaxed eleven defect structures with PBEsol, and then, with r²SCAN+rVV10, the best at each charge that the defect held. A relaxation stops, often at its first step in the second functional, once it is predicted to gain under 4 meV more in the first or 8 meV in the second, and that gain is counted. One that runs out of steps may have up to 50 meV left. The size correction (after Kumagai and Oba) uses a static permittivity of 10.6 to 19.8 by axis.", "VASP then ran DD-RSH-CAM on four of the defect's structures and on the perfect cell, with the atoms held. Those are the states that were stable in r²SCAN or might become so, and the hybrid hasn't tested any other charge. The valence-band top is the perfect cell's highest level, moved by r²SCAN's step from its k-point to the true top, and the gap of 2.5 eV is DD-RSH-CAM's by our DFT code. These values leave out spin–orbit coupling, which narrows the ground state's gap by 0.46 eV. DD-RSH-CAM's share of exact exchange falls from 100% at short range to 13% at long range, which is the inverse of the crystal's electronic permittivity, and is half way between at 0.4 Å.", "Only the nearest neighbours are listed, so longer bonds may be left out.", "The remaining notes are on the crystal's structure and ground state.", "Without spin–orbit coupling, the gap in r²SCAN+rVV10 of a compound of Pb, Bi or Po can be far wider than the real one, as it is in PbTe and Bi₂Te₃.", "With spin–orbit coupling a gap in r²SCAN+rVV10 is usually too narrow, so it needn't be nearer the real one than the gap without."], "caution": "The crystal's structure or ground state is in some doubt; see the notes after the results.", "structure": {"origin_choice": 2, "cell": {"a": 7.837, "c": 13.611}, "sites": [["Bi", "4e", 0.25, 0.25, 0.1322], ["In", "4c", 0.25, 0.75, 0.75], ["In", "4d", 0.25, 0.75, 0], ["Se", "16k", 0.064, 0.5789, 0.1257]], "relaxed_in": "r²SCAN+rVV10", "starting_structure": "a guess, made by putting other elements into another crystal's structure, and relaxing or resizing it with learned potentials"}, "values": {"host_band_gap_eV": 2.52, "stable_charges": [1, -1], "transition_levels": [{"charges": "+1/-1", "above_valence_band_eV": 1.97, "below_conduction_band_eV": 0.54}]}, "ground_state": {"method": "r²SCAN+rVV10", "program": "our DFT code", "energy_above_hull_meV_per_atom": 0, "magnetic_order": "none"}, "notes_on_the_results": {"notes": ["As the Fermi level rises through the gap, the defect's charge goes from +1 to −1. (+1/−1) lies 1.97 eV above the valence-band top and 0.54 eV below the conduction-band bottom. It takes more than one electron at once (negative U), and there the charge 0 lies 0.20 eV higher.", "Counting from the valence-band top, the study from r²SCAN+rVV10's energies, in HSE06's gap of 2.3 eV, has (+1/−1) at 1.71 eV. That puts (+1/−1) 0.58 eV below HSE06's conduction-band bottom.", "At a charge of +1, it has 2 In at 2.62 Å and 1 Bi at 3.17 Å, where Se had 2 In at 2.61 Å and 1 Bi at 2.96 Å, and lies 0.3 Å off the site. At a charge of −1, it has 2 In at 2.53 to 3.03 Å and 1 Bi at 3.02 Å, where Se had 2 In at 2.61 Å and 1 Bi at 2.96 Å, and lies 0.9 Å off the site.", "The remaining notes are on the crystal's structure and ground state.", "The ground state's band edges weren't searched for again with spin–orbit coupling, so its gap with that may be too wide."]}, "run_times": {"this_property": ["Our DFT code, r²SCAN DFPT permittivity and Born charges with their ground state (28 atoms, 16 k-points, further k-points of its own for the field's response): 43 s on 16 vCPUs (AMD EPYC).", "Our DFT code, RPA@r²SCAN dielectric matrix at one q-point with its ground state (28 atoms, 1 k-point, 3,487 empty bands, 100 eV screening cutoff): 2.5 min on 16 vCPUs (AMD EPYC).", "Our DFT code, DD-RSH-CAM single point (28 atoms, 18 k-points): 4.0 min on 32 vCPUs (Intel Xeon).", "Our DFT code, DD-RSH-CAM's screened stand-in single point with band energies (28 atoms, 18 k-points, bands at 2 k-points): 4.4 min on 32 vCPUs (AMD EPYC).", "Our DFT code, r²SCAN single point (28 atoms, 18 k-points): 26 s on 4 vCPUs (AMD EPYC).", "Our DFT code, r²SCAN single point (28 atoms, 75 k-points): 13 s on 16 vCPUs (AMD EPYC).", "Our DFT code, r²SCAN single point with band energies, 3 runs (28 atoms, 18 k-points): from 14 s (bands at 16 k-points) to 36 s (bands at 17 k-points) on 16 vCPUs (AMD EPYC), summing to 68 s.", "Our DFT code, HSE06 single point with band energies (28 atoms, 18 k-points, bands at 2 k-points): 4.2 min on 32 vCPUs (AMD EPYC).", "Our DFT code, r²SCAN single point with band energies (28 atoms, 32 k-points, bands at 4 k-points): 14 s on 16 vCPUs (AMD EPYC).", "Our DFT code, r²SCAN DFPT Γ-point phonons, permittivity and Born charges with their ground state (28 atoms, 16 k-points, further k-points of its own for the field's response): 2.0 min on 16 vCPUs (AMD EPYC).", "pydefect, finite-size charge corrections, 24 runs: 2 to 4 s each on 4 vCPUs (AMD EPYC), summing to 62 s.", "Its runs, timed or not, include those on the perfect crystal, and the semilocal search for the defect's structures."]}}